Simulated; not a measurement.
{"formula": "Sc5Zn2Bi", "space_group": "I4/mcm", "property": "plasma frequency and Fermi velocity", "method": {"name": "r²SCAN", "program": "The DFT code and BoltzTraP2 26.3.1", "known_error": "In our tests on 28 metals, its plasma frequencies missed the measured ones by 13% in the median and were mostly too high, most of all in the magnets Fe and FeSn, at 1.7 and 2.6 times the measured."}, "notes": ["BoltzTraP2 interpolated the bands from 163 irreducible k-points. The sums over the Fermi surface are at 300 K, without spin–orbit coupling. The plasma frequency is Drude's, unscreened. All electrons are taken to have one mean free path λ, which isn't calculated. Correlations that make electrons heavier are left out."], "values": {"plasma_frequency_eV": 1.74, "rms_fermi_velocity_1e5_m_per_s": 1.86, "resistivity_times_mean_free_path_1e-16_ohm_m2": 33.9, "lowest_plasma_frequency_eV": 1.6, "highest_plasma_frequency_eV": 1.98, "resistivity_times_mean_free_path_along_best_axis_1e-16_ohm_m2": 25.8, "resistivity_times_mean_free_path_along_worst_axis_1e-16_ohm_m2": 40.2}, "structure": {"cell": {"a": 7.558, "c": 12.164}, "sites": [["Sc", "4c", 0, 0, 0], ["Sc", "16l", 0.1536, 0.6536, 0.1428], ["Zn", "8h", 0.3622, 0.8622, 0], ["Bi", "4a", 0, 0, 0.25]], "relaxed_in": "r²SCAN", "starting_structure": "a calculated one from the Alexandria database"}, "ground_state": {"method": "r²SCAN", "program": "dft", "energy_above_hull_meV_per_atom": 13, "magnetic_order": "none"}, "notes_on_the_results": {"notes": ["The plasma frequency is 1.60 eV in the ab plane and 1.98 along c, with a root mean square of 1.74. On their own k-mesh, these sums have 0.72 states per eV and atom at the Fermi level.", "The resistivity times λ is 40.2 × 10⁻¹⁶ Ω m² in the ab plane and 25.8 along c, with a harmonic mean of 33.9."]}, "run_times": {"this_property": ["r²SCAN single point with band energies, 5 runs (16 atoms, 128 k-points): from 8 s (bands at 30 k-points) to 63 s (bands at 320 k-points) on 16 vCPUs, summing to 2.6 min.", "BoltzTraP2, band interpolation and Boltzmann transport, 3 runs (16 atoms, 12 bands): from 5 s (30 irreducible k-points) to 6 s (163 irreducible k-points) on 4 vCPUs (AMD EPYC), summing to 17 s.", "Together these used 44 vCPU-minutes."]}}